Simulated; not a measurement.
{"formula": "Y2Mo4O15", "space_group": "P2_1/c", "property": "electric field gradients and quadrupole couplings", "method": {"name": "r²SCAN", "program": "dft", "known_error": "In our tests on 74 crystals, 83 quadrupole couplings of various elements lay typically 10% from the measured ones, and within 25% four times in five, though small ones can be far off."}, "notes": ["The gradients are for atoms at rest. Vzz is the tensor's principal value of largest size. A coupling is the size of eQVzz/h, for the isotope's tabulated quadrupole moment Q (Stone, IAEA, INDC(NDS)-0833, 2021). A site's number counts its element's sites in the structure's order.", "The remaining notes are on the crystal's structure and ground state.", "In a wide-gap oxide of Ti, V, Nb, Ta, Mo or W, the gap in r²SCAN is typically 0 to 15% below the measured edge of absorption, by our tests."], "caution": "Some of these results are doubtful; see the notes after them.", "structure": {"cell": {"a": 6.819, "b": 9.604, "c": 10.588, "beta": 105.27}, "sites": [["Y", "4e", 0.2891, 0.023, 0.7246], ["Mo", "4e", 0.1197, 0.0962, 0.1551], ["Mo", "4e", 0.4196, 0.7434, 0.9893], ["O", "2a", 0, 0, 0], ["O", "4e", 0.0523, 0.0292, 0.2913], ["O", "4e", 0.1107, 0.2227, 0.6461], ["O", "4e", 0.2558, 0.6352, 0.3843], ["O", "4e", 0.2815, 0.6528, 0.0821], ["O", "4e", 0.3768, 0.0567, 0.1812], ["O", "4e", 0.3801, 0.168, 0.9006], ["O", "4e", 0.4791, 0.1267, 0.604]], "relaxed_in": "r²SCAN", "starting_structure": "a measured one from the Crystallography Open Database"}, "values": {"sites": {"Y": {"Vzz_1e21_V_per_m2": 3.96, "asymmetry": 0.43}, "Mo1": {"Vzz_1e21_V_per_m2": 6.19, "asymmetry": 0.49, "isotope": "95Mo", "quadrupole_coupling_size_MHz": 3.29, "highest_NQR_line_MHz": 0.947}, "Mo2": {"Vzz_1e21_V_per_m2": 2.17, "asymmetry": 0.08, "isotope": "95Mo", "quadrupole_coupling_size_MHz": 1.15, "highest_NQR_line_MHz": 0.345}, "O1": {"Vzz_1e21_V_per_m2": 6.92, "asymmetry": 0.34, "Vzz_axis": "towards a neighbouring Mo", "isotope": "17O", "quadrupole_coupling_size_MHz": 4.29, "highest_NQR_line_MHz": 1.26}, "O2": {"Vzz_1e21_V_per_m2": -2.48, "asymmetry": 0.86, "Vzz_axis": "at 88° to its shortest bond (to Mo)", "isotope": "17O", "quadrupole_coupling_size_MHz": 1.53, "highest_NQR_line_MHz": 0.415}, "O3": {"Vzz_1e21_V_per_m2": -2.94, "asymmetry": 0.82, "Vzz_axis": "at 83° to its shortest bond (to Mo)", "isotope": "17O", "quadrupole_coupling_size_MHz": 1.82, "highest_NQR_line_MHz": 0.495}, "O4": {"Vzz_1e21_V_per_m2": 3.15, "asymmetry": 0.49, "Vzz_axis": "towards a neighbouring Mo", "isotope": "17O", "quadrupole_coupling_size_MHz": 1.95, "highest_NQR_line_MHz": 0.561}, "O5": {"Vzz_1e21_V_per_m2": 2.32, "asymmetry": 0.5, "Vzz_axis": "towards a neighbouring Mo", "isotope": "17O", "quadrupole_coupling_size_MHz": 1.44, "highest_NQR_line_MHz": 0.412}, "O6": {"Vzz_1e21_V_per_m2": -2.49, "asymmetry": 0.24, "Vzz_axis": "at 85° to its shortest bond (to Mo)", "isotope": "17O", "quadrupole_coupling_size_MHz": 1.54, "highest_NQR_line_MHz": 0.458}, "O7": {"Vzz_1e21_V_per_m2": 2.35, "asymmetry": 0.15, "Vzz_axis": "towards a neighbouring Mo", "isotope": "17O", "quadrupole_coupling_size_MHz": 1.46, "highest_NQR_line_MHz": 0.435}, "O8": {"Vzz_1e21_V_per_m2": 2.55, "asymmetry": 0.26, "Vzz_axis": "towards a neighbouring Mo", "isotope": "17O", "quadrupole_coupling_size_MHz": 1.58, "highest_NQR_line_MHz": 0.468}}}, "ground_state": {"method": "r²SCAN", "program": "dft", "energy_above_hull_meV_per_atom": 0, "magnetic_order": "none"}, "notes_on_the_results": {"notes": ["By Löwdin's projections, O1's p orbital along the axis of Vzz holds 1.51 electrons, and the two across it 1.70 each on average; O3's p orbital along the axis of Vzz holds 1.65 electrons, and the two across it 1.56 each on average; O4's p orbital along the axis of Vzz holds 1.55 electrons, and the two across it 1.67 each on average. These counts move charge from anions to cations, so they compare only between sites with like neighbours, and to about 0.03 electron. So small an imbalance says little about the gradient.", "Where the asymmetry is near 1, Vzz's sign and axis say little."]}, "run_times": {"this_property": ["r²SCAN single point with electric field gradients (42 atoms, 60 k-points): 17 s on 16 vCPUs (AMD EPYC).", "r²SCAN single point (42 atoms, 60 k-points): 39 s on 16 vCPUs (Intel Xeon).", "Together these used 15 vCPU-minutes."]}}